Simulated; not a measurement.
{"formula": "CsAuSiS3", "space_group": "C2/m", "property": "spin–orbit splittings at the band edges", "method": {"name": "r²SCAN with spin–orbit coupling", "program": "dft", "known_error": "In our tests on 11 semiconductors with no atom heavier than tellurium, r²SCAN's split-off energies were typically 5% under the measured ones (in Carrier and Wei, arXiv:cond-mat/0403409), while its gaps are usually too narrow, and its spin splittings have had only one test against measurement (Sakano et al., arXiv:1205.3005)."}, "notes": ["The bands, and so the gap, were made self-consistent with spin–orbit coupling, with no atom moved.", "The crystal has an inversion, which with time reversal keeps every level twofold, so no band's spins are split.", "Coordinates of k are in the reciprocal axes of the conventional cell.", "The remaining notes are on the crystal's structure and ground state.", "The gap in r²SCAN+rVV10 is typically 20 to 30% too narrow, by our tests."], "values": {"r²SCAN_gap_without_the_coupling_eV": 2.26, "r²SCAN_gap_with_the_coupling_eV": 2.19, "valence_top_at": "Γ", "conduction_bottom_at": "zone-boundary point k = (0, 0, 0.5)", "valence_spin_splitting_meV": 0, "valence_spin_splitting_coefficient_α_eV_Å": 0, "conduction_spin_splitting_meV": 0, "conduction_spin_splitting_coefficient_α_eV_Å": 0}, "structure": {"cell": {"a": 12.875, "b": 7.178, "c": 7.936, "beta": 113.75}, "sites": [["Cs", "4i", 0.1606, 0, 0.7528], ["Au", "4g", 0, 0.258, 0], ["Si", "4i", 0.4382, 0, 0.6144], ["S", "4i", 0.3807, 0, 0.3162], ["S", "8j", 0.1145, 0.248, 0.3096]], "relaxed_in": "r²SCAN+rVV10", "starting_structure": "a calculated one from the Alexandria database"}, "ground_state": {"method": "r²SCAN+rVV10", "program": "dft", "energy_above_hull_meV_per_atom": 0, "magnetic_order": "none"}, "notes_on_the_results": {"notes": ["Without the coupling, neither edge is a threefold level that lies clear of the other bands, so no split-off energy is given."]}, "run_times": {"this_property": ["r²SCAN single point, 2 runs (12 atoms): 7 s (30 k-points) and 20 s (120 k-points) on 4 vCPUs (Intel Xeon).", "r²SCAN single point with band energies (12 atoms, 30 k-points, bands at 76 k-points): 6 s on 16 vCPUs (AMD EPYC).", "r²SCAN single point with band energies, 2 runs (12 atoms, 30 k-points): 8 s (bands at 23 k-points) and 8 s (bands at 11 k-points) on 4 vCPUs (AMD EPYC).", "r²SCAN+SOC single point with band energies (12 atoms, 30 k-points, with a search for the band edges over many further k-points): 22 s on 16 vCPUs (Intel Xeon).", "Together these used 10 vCPU-minutes."]}}